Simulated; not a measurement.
{"formula": "Y3ScO6", "space_group": "R-3", "property": "electric field gradients and quadrupole couplings", "method": {"name": "r²SCAN", "program": "dft", "known_error": "In our tests on 74 crystals, 83 quadrupole couplings of various elements lay typically 10% from the measured ones, and within 25% four times in five, though small ones can be far off."}, "notes": ["The gradients are for atoms at rest. Vzz is the tensor's principal value of largest size. A coupling is the size of eQVzz/h, for the isotope's tabulated quadrupole moment Q (Stone, IAEA, INDC(NDS)-0833, 2021). A site's number counts its element's sites in the structure's order.", "The remaining notes are on the crystal's structure and ground state.", "The gap in r²SCAN is typically 20 to 30% too narrow, by our tests."], "structure": {"cell": {"a": 9.444, "c": 10.956}, "sites": [["Y", "18f", 0.0412, 0.267, 0.2058], ["Sc", "3a", 0, 0, 0], ["Sc", "3b", 0, 0, 0.5], ["O", "18f", 0.0277, 0.1856, 0.8797], ["O", "18f", 0.0274, 0.2092, 0.4033]], "relaxed_in": "r²SCAN", "starting_structure": "a calculated one from the Materials Cloud three-dimensional crystals database, as copied in the data set Massive Atomic Diversity"}, "values": {"sites": {"Y": {"Vzz_1e21_V_per_m2": -7.29, "asymmetry": 0.31}, "Sc1": {"Vzz_1e21_V_per_m2": -2.39, "asymmetry": 0.0, "Vzz_axis": "along c", "isotope": "45Sc", "quadrupole_coupling_size_MHz": 12.7, "highest_NQR_line_MHz": 2.72}, "Sc2": {"Vzz_1e21_V_per_m2": 3.45, "asymmetry": 0.0, "Vzz_axis": "along c", "isotope": "45Sc", "quadrupole_coupling_size_MHz": 18.4, "highest_NQR_line_MHz": 3.94}, "O1": {"Vzz_1e21_V_per_m2": -1.26, "asymmetry": 0.43, "isotope": "17O", "quadrupole_coupling_size_MHz": 0.782, "highest_NQR_line_MHz": 0.227}, "O2": {"Vzz_1e21_V_per_m2": 0.86, "asymmetry": 0.19, "isotope": "17O", "quadrupole_coupling_size_MHz": 0.535, "highest_NQR_line_MHz": 0.159}}}, "ground_state": {"method": "r²SCAN", "program": "dft", "energy_above_hull_meV_per_atom": 0, "magnetic_order": "none"}, "run_times": {"this_property": ["r²SCAN single point with electric field gradients (20 atoms, 128 k-points): 17 s on 4 vCPUs (Intel Xeon)."]}}